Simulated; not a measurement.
{"formula": "SrVO3Cl", "space_group": "Pnma", "property": "dielectric response", "method": {"name": "r²SCAN perturbation theory, at 0 K", "program": "dft", "known_error": "In our tests against measurements, in r²SCAN, electronic permittivities under 5, in transition metals' compounds, were typically 10% off (4 crystals), and static ones under 20 were 4% off (85, mostly measured at room temperature)."}, "notes": ["The indices and the reflectance, at normal incidence, hold well below the gap and above the vibrations, and the polarisability is by Clausius and Mossotti's relation. A single permittivity is a mean over directions, and the single index and the reflectance follow from the mean electronic permittivity. The principal indices are listed lowest first, and the birefringence is their spread.", "Tensors have x along a and y in the plane of a and b, and a Born tensor is that of the atom at its site's listed position, with a row for each direction of the field. An element's sites are numbered in the structure's order.", "The listed frequencies are harmonic, at Γ and transverse, with each degenerate set given once. Stability away from Γ wasn't calculated.", "The remaining notes are on the crystal's structure and ground state.", "In our tests on thirteen oxides of pentavalent V, the gap in r²SCAN was from 13% narrower than the measured one to 30% wider, and more often wider."], "caution": "Some of these results are doubtful; see the notes after them.", "structure": {"cell": {"a": 10.11, "b": 5.254, "c": 6.965}, "sites": [["Sr", "4c", 0.1921, 0.25, 0.0967], ["V", "4c", 0.0416, 0.25, 0.5544], ["O", "4c", 0.1409, 0.25, 0.7346], ["O", "8d", 0.0996, 0.5075, 0.4047], ["Cl", "4c", 0.393, 0.25, 0.4321]], "relaxed_in": "r²SCAN", "starting_structure": "a calculated one from the Materials Project"}, "values": {"static_permittivity": 13.7, "electronic_permittivity": 3.88, "ionic_permittivity": 9.83, "refractive_index": 1.97, "principal_refractive_indices": [1.851, 1.883, 2.164], "birefringence": 0.313, "reflectance_below_the_gap": 0.107, "electronic_polarisability_Å3_per_formula_unit": 10.8, "static_permittivity_tensor": [[9.77, 0, 0], [0, 22.6, 0], [0, 0, 8.76]], "electronic_permittivity_tensor": [[3.43, 0, 0], [0, 4.68, 0], [0, 0, 3.55]], "born_charges_e": [{"site": "Sr", "mean": 2.71, "tensor": [[2.86, 0, -0.02], [0, 2.44, 0], [-0.02, 0, 2.83]]}, {"site": "V", "mean": 4.26, "tensor": [[2.74, 0, 0.26], [0, 6.87, 0], [0.27, 0, 3.16]]}, {"site": "O1", "mean": -1.46, "tensor": [[-1.4, 0, -0.98], [0, -0.77, 0], [-1.05, 0, -2.2]]}, {"site": "O2", "mean": -2.14, "tensor": [[-1.47, 0.29, 0.34], [0.58, -3.66, 0.85], [0.42, 0.37, -1.3]]}, {"site": "Cl", "mean": -1.22, "tensor": [[-1.26, 0, 0.01], [0, -1.22, 0], [-0.09, 0, -1.18]]}], "infrared_active_frequencies_cm-1": [70, 91, 94, 118, 126, 134, 140, 143, 146, 157, 174, 178, 220, 263, 269, 289, 380, 416, 427, 524, 604, 630, 756, 765, 995, 1006], "permittivity_that_each_adds": [0.04, 0.05, 0.51, 0.02, 1.2, 0.39, 0.34, 0.29, 1.11, 0.0, 0.28, 0.0, 0.42, 0.01, 0.0, 4.31, 0.01, 0.01, 0.0, 0.44, 0.16, 0.07, 0.06, 0.0, 0.04, 0.08], "other_optical_frequencies_cm-1": [39, 73, 75, 80, 94, 99, 101, 127, 134, 137, 140, 146, 147, 155, 160, 177, 186, 200, 200, 202, 205, 213, 260, 265, 272, 273, 287, 368, 381, 382, 405, 405, 494, 494, 521, 540, 543, 689, 691, 698, 705, 1013, 1028], "highest_polar_longitudinal_frequency_cm-1": 1041}, "ground_state": {"method": "r²SCAN", "program": "dft", "energy_above_hull_meV_per_atom": 0, "magnetic_order": "none"}, "notes_on_the_results": {"notes": ["The k-mesh may be coarse for the vibrations. It wasn't refined further, since a small error in their forces would change the static permittivity by under 4%.", "Of the 9.83 that the ions add to the mean permittivity, 4.31 comes from the vibration at 289 cm⁻¹ (kinetic energy 77% O and 22% V), 1.20 from that at 126 cm⁻¹ (50% Sr, 26% O and 19% V) and 1.11 from that at 146 cm⁻¹ (57% Sr, 21% V and 19% O). The lowest vibration that adds 0.1 or more is at 94 cm⁻¹ (53% Sr, 28% V and 19% O), and adds 0.51. The polar vibrations' mean frequency, weighted by what each adds and taken over inverse squares, is 177 cm⁻¹.", "The lowest optical vibration's kinetic energy is 45% Sr, 19% O, 19% Cl and 17% V, and the highest one's 74% O and 25% V.", "The structure's symmetry forbids piezoelectricity."]}, "run_times": {"this_property": ["r²SCAN DFPT Γ-point phonons, permittivity and Born charges with their ground state (24 atoms, 54 k-points, further k-points of its own for the field's response): 46 s on 16 vCPUs (AMD EPYC)."]}}